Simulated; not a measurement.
{"material": "amorphous Al₅₀Si₅₀ oxynitride with 6% N", "nominal_atomic_percent": {"Al": 18.53, "N": 3.78, "O": 59.17, "Si": 18.53}, "how_its_cells_were_made": "The learned potential PET-MAD-S 1.6 cooled 6 melts of about 99 atoms (starting temperature 3800 to 4100 K) at 84 to 90 K/ps, with its pressure corrected to DFT's, to 45% of their starting temperature, and then to 300 K in a few ps. VASP, in r²SCAN+rVV10 without spin, then relaxed each glass's atoms and volume at 0 K. Springs kept the hot anions from pairing. So fast a quench leaves more disorder than a real glass has, and the composition may really crystallise or unmix.", "cell": "Number 5 of 6. One cell's values scatter about the glass's.", "atoms_in_the_cell": {"Al": 18, "N": 4, "O": 59, "Si": 19}, "structure": {"method": "A learned potential's quench, last relaxed in r²SCAN+rVV10 by our DFT code.", "cubic_cell_side_angstrom": 10.644, "positions_angstrom": {"Al": [[1.02, 1.84, 4.18], [0.81, 5.43, 10.24], [2.54, 8.75, 5.99], [9.19, 6.44, 8.83], [5.38, 8.49, 4.81], [8.31, 3.21, 0.95], [1.74, 6.47, 2.55], [0.2, 1.73, 6.84], [3.7, 7.27, 0.07], [7.33, 4.34, 8.13], [4.64, 0.05, 7.02], [1.92, 2.5, 1.9], [1.65, 6.06, 7.46], [4.11, 0.74, 3.82], [3.61, 9.06, 2.08], [5.36, 9.95, 9.93], [3.44, 5.66, 5.5], [9.65, 5.96, 1.48]], "N": [[3.29, 3.76, 1.68], [3.74, 3.79, 4.87], [5.9, 7.79, 3.11], [4.9, 8.82, 0.72]], "O": [[1.48, 9.85, 9.88], [8.3, 0.08, 8.74], [7.77, 0.63, 4.18], [2.63, 5.73, 10.39], [6.12, 0.86, 9.97], [5.26, 5.02, 2.92], [5.71, 4.41, 7.51], [3.14, 7.95, 9.21], [1.15, 3.77, 9.81], [2.82, 5.65, 3.66], [6.46, 8.86, 9.11], [3.27, 5.19, 7.42], [0.5, 6.48, 8.73], [5.49, 1.55, 3.23], [4.92, 5.8, 0.17], [0.75, 4.9, 6.57], [8.83, 5.2, 7.45], [6.95, 8.38, 5.64], [6.94, 4.17, 0.44], [3.96, 1.03, 5.59], [0.52, 2.81, 2.87], [9.54, 4.65, 4.81], [1.25, 1.51, 0.47], [9.56, 2.64, 10.55], [9.46, 7.62, 1.8], [7.56, 9.39, 1.42], [10.37, 1.03, 5.11], [7.03, 6.91, 0.91], [3.69, 2.64, 7.41], [4.31, 9.15, 6.13], [3.98, 10.33, 8.72], [4.94, 6.6, 5.07], [0.48, 1.51, 8.54], [8.87, 10.01, 6.2], [1.66, 2.21, 5.84], [1.37, 9.23, 4.81], [8.82, 4.57, 2.25], [9.58, 5.63, 10.38], [2.58, 1.49, 3.32], [10.25, 10.1, 1.07], [7.41, 3.19, 4.09], [2.38, 7.01, 6.13], [9.7, 9.52, 3.75], [4.14, 3.68, 9.61], [9.63, 2.91, 6.73], [7.53, 2.7, 8.59], [7.4, 5.8, 4.16], [2.88, 7.49, 1.68], [8.56, 8.01, 7.81], [9.0, 8.49, 10.07], [7.27, 5.85, 9.18], [0.74, 5.61, 1.41], [2.28, 10.12, 1.69], [0.56, 7.14, 3.55], [1.92, 9.56, 7.38], [4.2, 9.65, 3.64], [6.17, 0.74, 7.33], [7.78, 1.88, 1.88], [9.71, 7.68, 5.54]], "Si": [[9.09, 8.94, 1.03], [9.89, 4.44, 6.38], [7.02, 1.18, 8.65], [5.92, 6.25, 3.75], [7.07, 1.8, 3.29], [2.58, 9.4, 8.81], [3.69, 4.57, 0.22], [6.6, 5.65, 0.02], [8.02, 9.15, 8.95], [9.12, 0.03, 4.75], [8.43, 8.44, 6.19], [4.27, 4.02, 8.03], [8.3, 4.5, 3.83], [3.8, 4.36, 3.24], [3.29, 2.53, 5.86], [6.36, 8.27, 1.57], [1.13, 10.47, 0.66], [0.33, 2.39, 9.87], [0.06, 8.37, 4.4]]}}, "density": {"method": "The volume that VASP's r²SCAN+rVV10 gave after the learned potential's quench.", "known_error": "It was 4% from the measured density (root mean square) in 45 oxide glasses and dense films.", "g_per_cm3": 2.78}, "thermal_conductivity": {"method": "Calculated by the harmonic theory of Allen and Feldman, in r²SCAN+rVV10 without spin, by our plane-wave PAW DFT code. That relaxed the cell's atoms again at its volume, to 0.003 eV/Å, and found its force constants by perturbation theory, at 500 eV and Γ. They were interpolated to 4×4×4 wavevectors, with the long-ranged forces of the Born charges. A mode's diffusivity sums its couplings to the others by the heat flux, and we gave that sum's delta function a Gaussian's standard deviation of 1.5 meV, which is four spacings of the lower half of the modes. The modes have Bose–Einstein statistics, and the structure is frozen at every temperature. Anharmonicity, the long free paths of sound waves, any electrons' heat and a film's interfaces are left out.", "known_error": "It usually reads low, and it failed its check on films. For about 55 bulk oxide glasses at room temperature, it gave a median 0.8 of the measured value, and 0.65 to 1.1 for eight in ten. About a quarter of those were measured as diffusivities, which we multiplied by our own heat capacities. For 19 oxide and nitride films the median was 0.8 too, but that range was 0.5 to 1.6, and it predicted the changes between one laboratory's films no better than assuming none. In–Zn and In–Ga–Zn oxides read 0.45 to 0.75, and no oxide of Hf or Zr could be checked. Other temperatures are nearly unchecked, and the cold values can be much lower still, as Si₃N₄'s was at 100 K.", "at_300_k_w_per_m_k": 1.09, "along_x_y_and_z_at_300_k_w_per_m_k": [1.2, 0.959, 1.13], "by_temperature_w_per_m_k": {"100 K": 0.476, "150 K": 0.706, "200 K": 0.875, "250 K": 1.0, "300 K": 1.09, "400 K": 1.22, "500 K": 1.3, "600 K": 1.34}}, "dielectric_response": {"method": "Perturbation theory in r²SCAN+rVV10 by our DFT code, on a shifted 2×2×2 mesh, with the ions' part from the harmonic modes at Γ. One soft mode can dominate that part in a cell.", "known_error": "These weren't themselves checked against measurements. In 356 oxide cells both constants were a median 2% above those of a method in VASP, whose static constant erred by about 25% against measured oxides. That one was 1.6 to 1.8 times too high for five of nine films with much La or Zr, and only 0.4 to 0.6 of the four highest measured constants, those of Nb₂O₅, SrTa₂O₆, LaLuO₃ and a bismuth borate.", "electronic_dielectric_constant": 2.62, "static_dielectric_constant": 5.97, "mean_born_charges_e": {"Al": 2.75, "N": -2.07, "O": -1.72, "Si": 3.19}}, "run_times": ["r²SCAN+rVV10 relaxation, perturbation theory with a field and Allen–Feldman sums in our DFT code (100 atoms): 369 s on 16 vCPUs (AMD EPYC)."]}